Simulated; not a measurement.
{"formula": "Y4Ir3Pd", "space_group": "P4/mmm", "property": "plasma frequency and Fermi velocity", "method": {"name": "r²SCAN", "program": "The DFT code and BoltzTraP2 26.3.1", "known_error": "In our tests on 28 metals, its plasma frequencies missed the measured ones by 13% in the median and were mostly too high, most of all in the magnets Fe and FeSn, at 1.7 and 2.6 times the measured."}, "notes": ["BoltzTraP2 interpolated the bands from 770 irreducible k-points. The sums over the Fermi surface are at 300 K, without spin–orbit coupling. The plasma frequency is Drude's, unscreened. All electrons are taken to have one mean free path λ, which isn't calculated. Correlations that make electrons heavier are left out.", "These are the figures of the magnetic order that is given, and can change much with that order."], "caution": "The crystal's structure or ground state is in some doubt; see the notes after the results.", "structure": {"cell": {"a": 4.831, "c": 6.945}, "sites": [["Y", "4i", 0, 0.5, 0.2466], ["Ir", "1a", 0, 0, 0], ["Ir", "1b", 0, 0, 0.5], ["Ir", "1c", 0.5, 0.5, 0], ["Pd", "1d", 0.5, 0.5, 0.5]], "relaxed_in": "r²SCAN", "starting_structure": "a calculated one from the Alexandria database"}, "values": {"plasma_frequency_eV": 4.84, "rms_fermi_velocity_1e5_m_per_s": 6.42, "resistivity_times_mean_free_path_1e-16_ohm_m2": 15.2, "lowest_plasma_frequency_eV": 4.62, "highest_plasma_frequency_eV": 5.26, "resistivity_times_mean_free_path_along_best_axis_1e-16_ohm_m2": 12.4, "resistivity_times_mean_free_path_along_worst_axis_1e-16_ohm_m2": 17.1, "spin_polarisation_of_current_percent": 31}, "ground_state": {"method": "r²SCAN", "program": "dft", "energy_above_hull_meV_per_atom": 2, "magnetic_order": "ferromagnetic", "kind_of_order_is_decided_in_this_method": false}, "notes_on_the_results": {"notes": ["The plasma frequency is 4.62 eV in the ab plane and 5.26 along c, with a root mean square of 4.84.", "The resistivity times λ is 17.1 × 10⁻¹⁶ Ω m² in the ab plane and 12.4 along c, with a harmonic mean of 15.2.", "The mean plasma frequency is 3.92 eV for the majority spin and 2.84 eV for the minority spin, which add in squares. In these sums the two spins have 0.22 and 0.22 states per eV and atom, with root-mean-square velocities of 7.41 and 5.29 × 10⁵ m/s. With one relaxation time, the current's spin polarisation is 31%, in favour of the majority spin.", "The remaining notes are on the crystal's structure and ground state.", "The magnetic order is undecided, since the lowest states are too close to rank with confidence. DFT often gives a metal weak moments that the real one lacks, so this one's may not be real."]}, "run_times": {"this_property": ["r²SCAN single point with band energies, 8 runs (8 atoms, 576 k-points, spin-polarised): from 15 s (bands at 60 k-points) to 27 s (bands at 320 k-points) on 16 vCPUs (AMD EPYC), summing to 3.0 min.", "BoltzTraP2, band interpolation and Boltzmann transport, 4 runs (8 atoms, 13 bands): from 10 s (135 irreducible k-points) to 15 s (770 irreducible k-points) on 4 vCPUs (AMD EPYC), summing to 53 s.", "Together these used 51 vCPU-minutes."]}}